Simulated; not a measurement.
{"formula": "Sr4ZrTi3O12", "space_group": "Pmmm", "property": "relaxed structure and formation energy", "method": {"name": "r²SCAN", "program": "dft", "known_error": "On oxides and halides in our tests, it missed measured formation enthalpies by 0.07 eV per atom and volumes by 1% on average. Its competing phases and elements may have used any of our builds. Put on one zero, their energies agreed within 0.13 meV per atom in nine of ten, but about one magnetic run in fifty ended in another state."}, "notes": ["A learned potential took the relaxation's first steps, and DFT finished it. No distortion of lower symmetry was looked for, except any that an order of spins or orbitals brings, so the crystal may be unstable against one.", "The hull is built from a list of measured and predicted phases of these elements, in the same method. Most of those were relaxed by a learned potential and then loosely by DFT, which in a few left the potential's cell as it was.", "In our tests the cohesive energies of 22 transition metals missed by 0.4 eV per atom on average, and a compound carries its elements' errors in proportion.", "A label such as Sr1 counts that element's sites, in the structure's order.", "The relaxed crystal is itself among the listed phases, one from the Materials Project.", "The gap in r²SCAN is typically 20 to 30% too narrow, by our tests."], "caution": "Some of these results are doubtful; see the notes after them.", "structure": {"cell": {"a": 3.988, "b": 5.601, "c": 11.208}, "sites": [["Sr", "1a", 0, 0, 0], ["Sr", "1c", 0, 0, 0.5], ["Sr", "2r", 0, 0.5, 0.2606], ["Zr", "1f", 0.5, 0.5, 0], ["Ti", "1h", 0.5, 0.5, 0.5], ["Ti", "2s", 0.5, 0, 0.2549], ["O", "1e", 0, 0.5, 0], ["O", "1g", 0, 0.5, 0.5], ["O", "2q", 0, 0, 0.2584], ["O", "4v", 0.5, 0.2395, 0.1314], ["O", "4v", 0.5, 0.2527, 0.3773]], "relaxed_in": "r²SCAN", "before_relaxation": {"source": "a calculated one from the Materials Project", "space_group": "Pmmm", "cell": {"a": 4.037, "b": 5.657, "c": 11.324}, "sites": [["Sr", "1a", 0, 0, 0], ["Sr", "1c", 0, 0, 0.5], ["Sr", "2r", 0, 0.5, 0.2623], ["Zr", "1f", 0.5, 0.5, 0], ["Ti", "1h", 0.5, 0.5, 0.5], ["Ti", "2s", 0.5, 0, 0.2549], ["O", "1e", 0, 0.5, 0], ["O", "1g", 0, 0.5, 0.5], ["O", "2q", 0, 0, 0.2584], ["O", "4v", 0.5, 0.2396, 0.1322], ["O", "4v", 0.5, 0.2523, 0.3779]]}}, "values": {"formation_energy_eV_per_atom": -3.462, "energy_above_hull_meV_per_atom": 26, "cohesive_energy_eV_per_atom": 6.51, "band_gap_eV": 2.47, "density_g_per_cm3": 5.16, "volume_Å3_per_atom": 12.52, "magnetic_order": "none", "dimensions_of_bonding": 3, "is_polar": false, "nearest_neighbours_Å": {"Ti–O": 1.93, "Zr–O": 1.99, "Sr–O": 2.68}, "neighbours": {"Sr1 and Sr3": "12 O at 2.68 to 2.92 Å [SrO₁₂ cuboctahedron]", "Sr2": "12 O (2 at 2.71, 2 at 2.80 and 8 at 2.81 Å) [SrO₁₂ cuboctahedron]", "Zr": "6 O (2 at 1.99 and 4 at 2.07 Å) [ZrO₆ octahedron]", "Ti1 and Ti2": "6 O at 1.93 to 1.99 Å [TiO₆ octahedron]", "O1": "2 Zr at 1.99 Å (180° apart) and 4 Sr (2 at 2.80 and 2 at 2.92 Å)", "O2, O3 and O5": "2 Ti at 1.95 to 1.99 Å (178 to 180° apart) and 4 Sr at 2.68 to 2.90 Å", "O4": "1 Ti at 1.93 Å, 1 Zr at 2.07 Å (Ti–O–Zr 179°) and 4 Sr (2 at 2.82 and 2 at 2.86 Å)"}, "shortest_distances_of_other_pairs_Å": {"Sr–Ti": 3.34, "Sr–Zr": 3.44, "Sr–Sr": 3.88, "Ti–Ti": 3.92, "Zr–Zr": 3.99}, "lowest_mixture_of_other_formulas": [{"formula": "SrTiO3", "space_group": "I4/mcm", "share_of_atoms": 0.75, "formation_energy_eV_per_atom": -3.454, "structure_is_from": "the Materials Project"}, {"formula": "SrZrO3", "space_group": "Pnma", "share_of_atoms": 0.25, "formation_energy_eV_per_atom": -3.592, "structure_is_from": "the Materials Project"}], "energy_above_that_mixture_meV_per_atom": 26}, "notes_on_the_results": {"notes": ["Through its 12 O, Sr1 shares faces with 6 Sr, 4 Zr and 4 Ti, and corners with 12 Sr. Through its 12 O, Sr2 shares faces with 6 Sr and 8 Ti, and corners with 12 Sr. Through its 12 O, Sr3 shares faces with 6 Sr, 2 Zr and 6 Ti, and corners with 12 Sr. Through its 6 O, Zr shares faces with 8 Sr, and corners with 2 Zr (Zr–O–Zr 180°) and 4 Ti. Through its 6 O, Ti1 shares faces with 8 Sr, and corners with 6 Ti (Ti–O–Ti 179 to 180°). Through its 6 O, Ti2 shares faces with 8 Sr, and corners with 2 Zr and 4 Ti (Ti–O–Ti 178 to 179°).", "The formation energy is relative to fcc Sr (ferromagnetic in r²SCAN, unlike the real metal; the moments lower that metal by about 8 meV per Sr atom), ω-Zr (lower in r²SCAN than its usual form), ω-Ti (lower in r²SCAN than its usual form) and O₂ molecules.", "Another structure of this formula, one from the Materials Project in space group P4/mmm, lies 8 meV per atom above the crystal.", "No moments survive from a start with parallel spins.", "Whether the band gap is direct is left open, since the calculated cell is nearly 4 copies of a smaller one, whose bands it folds together."]}, "run_times": {"relaxation_and_ground_state": ["The learned potential PET-MAD, first guess at the structure, which DFT may not use (20 atoms): 17 s on 4 vCPUs (Intel Xeon).", "r²SCAN single point, 2 runs (20 atoms): 17 s (32 k-points, spin-polarised) and 21 s (180 k-points) on 4 vCPUs (AMD EPYC).", "r²SCAN relaxation (20 atoms, 32 k-points, 6 steps): 18 s on 4 vCPUs (AMD EPYC).", "r²SCAN single point with band energies (20 atoms, 32 k-points, bands at 80 k-points): 11 s on 16 vCPUs (AMD EPYC).", "r²SCAN single point with band energies, 5 runs (20 atoms, 32 k-points): from 11 s (bands at 10 k-points) to 19 s (bands at 31 k-points) on 4 vCPUs (AMD EPYC), summing to 72 s.", "Together these used 13 vCPU-minutes."]}}